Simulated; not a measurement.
{"formula": "FrEuCl3", "space_group": "I4/mcm", "property": "refractive index and optical absorption", "method": {"name": "r²SCAN+rVV10 by independent particles, moved to HSE06's gap, without excitons, local fields, phonons or spin–orbit coupling", "program": "dft", "known_error": "We have no test on magnets, and in our tests on 54 other crystals with direct gaps over 1.2 eV, it missed the refractive index measured below the gap by 3% on average."}, "notes": ["The onsets share the error of HSE06's gap. In our tests on three rock-salt chalcogenides of divalent europium, HSE06's gap was 1 to 1.5 eV narrower than the measured one, and we have no test on its other compounds.", "The remaining notes are on the crystal's structure and ground state.", "Nearly all the compounds of Fr from which the hull is built are copies of like elements' compounds, so a missing competing phase is likelier than usual.", "r²SCAN can make the volume of a compound of divalent Eu 5% too small.", "r²SCAN puts europium's filled 4f states too high, so the real gap may be much wider than r²SCAN's.", "With spin–orbit coupling a gap in r²SCAN+rVV10 is usually too narrow, so it needn't be nearer the real one than the gap without.", "r²SCAN+rVV10 can choose the wrong magnetic order, or give one to a crystal that really has none."], "caution": "Some of these results are doubtful; see the notes after them.", "values": {"refractive_index_at_long_wavelengths": 1.68, "electronic_permittivity": 2.82, "refractive_index_at_589_nm": 1.72, "refractive_index_at_589_nm_by_polarisation": {"across c": 1.71, "along c": 1.72}, "birefringence_at_long_wavelengths": 0.005, "birefringence_at_589_nm": 0.007, "abbe_number": 22, "onset_of_direct_absorption_at_1_per_μm_eV": 3.32, "onset_above_band_gap_eV": 0.39, "onset_of_direct_absorption_at_10_per_μm_eV": 4.38, "direct_absorption_at_589_nm_per_μm": 0, "efficiency_of_an_ideal_solar_cell_0.5_μm_thick_by_direct_absorption_percent": 2.2}, "structure": {"cell": {"a": 7.825, "c": 11.315}, "sites": [["Fr", "4b", 0, 0.5, 0.25], ["Eu", "4c", 0, 0, 0], ["Cl", "4a", 0, 0, 0.25], ["Cl", "8h", 0.2046, 0.7046, 0]], "relaxed_in": "r²SCAN+rVV10", "starting_structure": "a guess, made by putting other elements into another crystal's structure, with its cell estimated from like compounds, by learned potentials and a fit to DFT's volumes"}, "ground_state": {"method": "r²SCAN+rVV10", "program": "dft", "energy_above_hull_meV_per_atom": 0, "magnetic_order": "ferromagnetic"}, "notes_on_the_results": {"notes": ["Every transition is moved up by 1.96 eV, which makes the least direct gap 2.93 eV, as in HSE06. That is also its band gap.", "The transition across r²SCAN+rVV10's least direct gap, at Γ, is weak: its Kane energy 2|p|²/m is 0.04 eV, as a mean over polarisations. That is summed over the 3 transitions within about 0.03 eV of the lowest. No transition at that point up to 3.0 eV higher has a mean Kane energy of 1 eV.", "Direct absorption that is under 1 per μm, but can still matter in a thick piece, begins at the least direct gap of 2.93 eV.", "The polarisations' onsets lie close together: their spread, from where one reaches 1 per μm to where all do, is 0.03 eV.", "Up to 10 eV, the mean ε₂, smoothed by 0.1 eV, has peaks of 0.82 at 3.7 eV and 4.2 at 9.7 eV.", "Sunlight (AM1.5G) offers 2.3 mA/cm² above the band gap of 2.93 eV, of which a film 500 nm thick on a mirror, with no reflection at its front, absorbs 0.9. With only the radiative loss of a perfect absorber with that gap, a film's efficiency would be 2.2%. That is as uncertain as the absorption near the edge.", "The shift exceeds the gap that it corrects, so the strength of the absorption near the edge is uncertain. Where that absorption is strong, the index is uncertain too, even at long wavelengths. In a magnet one shift for all transitions is crude, and those within an ion's own shell, which colour many such crystals, are missing. r²SCAN+rVV10 misplaces the f levels of Eu, so the transitions from or to them are unreliable.", "Spin–orbit coupling, which is left out, narrows the band gap by an estimated 0.30 eV, and may move the onsets by as much. The Abbe number would be lower, with the edge so near to blue light. A solar cell's efficiency could be far from this one."]}, "run_times": {"this_property": ["HSE06 single point with band energies (10 atoms, 3×3×3 k-mesh, bands at 4 k-points, spin-polarised): 41 s on 32 vCPUs (Intel Xeon).", "r²SCAN+rVV10 single point with independent-particle optics, 2 runs (10 atoms, 128 k-points, spin-polarised): 2.2 min (1 k-point for the optics, 42 empty bands) and 19 min (84 empty bands, k·p interpolation between the k-points) on 4 vCPUs (Intel Xeon).", "Together these used 1.8 vCPU-hours."]}}